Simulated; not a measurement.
{"property": "how strain changes a point defect's energies", "host": "θ-phase CuAl2", "formula": "CuAl2", "defect": "Fe on a site of Al", "symbol": "Fe_Al", "method": "Plane-wave PAW DFT, in a supercell of 96 sites with 6×6×6 k-points, Methfessel–Paxton smearing of 0.2 eV and the defect's own symmetry, at 0 K and without vibrations, dispersion or spin–orbit coupling. It started on that site and was rattled and relaxed, and no other site was searched. PBEsol relaxed the atoms to 0.005 eV/Å without strain, and to 0.01 at each strain of the series. r²SCAN and RPBE each moved the atoms again, without strain. Each method has its own lattice and elastic constants, and its cutoff's middle is 390 eV in PBEsol, 570 eV in r²SCAN and 390 eV in RPBE. Each relaxed cell was searched for lower electronic states of that symmetry. A strained one starts from the unstrained structure and magnetic order, so another form may come lower under strain. Dipoles come from the stress less the perfect supercell's, averaged over the defect's own symmetry.", "known_error": "On about 4×4×4 k-points the main method (PBEsol, or RPBE in Fe, Co and Ni) missed 63 measured volumes of solutes and vacancies in elemental metals by just over 25% of their mean size on average, with every clear sign right, which narrowly fails a mark that was set beforehand. It was worst in iron and for both vacancies that were checked, whose contractions came out about twice the measured ones. No compound was checked. The series' departures from straight lines depend on the k-mesh, and are unsure.", "definitions": "Strain and stress are positive in tension. The conventional cell's a lies along x and its b in the plane of x and y, and tensors are listed as xx, yy, zz, yz, xz and xy. The elastic dipole is minus the formation energy's slope in the strain, with the atoms' chemical potentials fixed. The relaxation volume is that energy's slope in the pressure, where 1 Å³ is 6.24 meV/GPa. It's the crystal's change of volume at a fixed number of sites. An atom's listed neighbours are only its nearest, and may leave out bonds that are over about a tenth longer. Under biaxial strain the crystal is a film on the named plane with a free face, and under uniaxial stress a bar along the named direction with free sides, both by linear elasticity.", "notes": ["In this host the slopes under biaxial strain or uniaxial stress may depend on the k-mesh. In three of eight repeats on a finer k-mesh in non-cubic metals, a single defect's slope under biaxial strain or uniaxial stress moved by 12 to 17%, while its volume held."], "host_crystal": {"space_group": "I4/mcm", "a_b_c_Å": {"PBEsol": [5.999, 5.999, 4.818], "r²SCAN": [6.0, 6.0, 4.801], "RPBE": [6.107, 6.107, 4.913]}, "volume_per_atom_Å3": {"PBEsol": 14.45, "r²SCAN": 14.4, "RPBE": 15.27}, "bulk_modulus_GPa": {"PBEsol": 109, "r²SCAN": 114, "RPBE": 94}, "elastic_constants_in_PBEsol_GPa": {"C11": 186, "C12": 78, "C13": 65, "C33": 194, "C44": 33, "C66": 54}}, "structure_in_PBEsol": {"point_group_within_0.04_Å": "mm2", "in_words": "One Fe has 1 Al at 2.50 Å and 4 Cu at 2.63 Å, and lies on a site of Al, which in the perfect crystal has 5 neighbours at a mean 2.59 Å. The largest moments, in μB, are 2.32 on Fe.", "nearest_atoms_Å": ["Fe 0.00 0.00 0.00", "Al -1.77 -1.77 0.00", "Cu -0.89 2.17 1.20", "Cu -0.89 2.17 -1.20", "Cu 2.17 -0.89 -1.20", "Cu 2.17 -0.89 1.20"]}, "change_in_the_cell's_moment_μB": {"PBEsol": 2.5, "r²SCAN": 3.0, "RPBE": 2.8}, "guest's_moment_μB": {"PBEsol": 2.3, "r²SCAN": 2.9, "RPBE": 2.6}, "Bader_charges_and_volumes_in_PBEsol": "Fe -0.36 e and 16.1 Å³; the perfect host's Al +0.90 e and 11.9 Å³; the perfect host's Cu -1.81 e and 19.5 Å³", "elastic_dipole_eV": {"PBEsol": [-3.1, -3.1, -6.8, 0.0, 0.0, -0.6], "r²SCAN": [-2.0, -2.0, -4.9, 0.0, 0.0, -0.8], "RPBE": [-2.1, -2.1, -5.1, 0.0, 0.0, -0.6]}, "relaxation_volume_Å3": {"PBEsol": -6.4, "r²SCAN": -4.2, "RPBE": -5.3}, "slopes_of_the_formation_energy": {"meV_per_%_of_biaxial_strain": {"(0 0 1)": {"PBEsol": 16, "r²SCAN": 7, "RPBE": 9}}, "meV_per_%_of_strain_under_uniaxial_stress": {"[1 0 0]": {"PBEsol": 5, "r²SCAN": 2, "RPBE": 3}}}, "agreement_of_the_methods": "Each of the defect's volumes and slopes has 3 methods. Of the 2 that aren't close to zero, they agree on every sign, and their range is a median 44% of the largest size.", "series_in_PBEsol": {"hydrostatic_pressure": {"volume_change_%": [-1.5, 0.0, 1.5], "pressure_GPa": [1.69, 0.0, -1.58], "defect": {"change_in_formation_energy_meV": [-67, 0, 64], "mean_distance_from_Fe_to_its_1_nearest_Al_Å": [2.488, 2.503, 2.518]}}, "biaxial_strain_on_(0 0 1)": {"strain_%": [-2.0, -1.0, 0.0, 1.0, 2.0], "stress_GPa": [-4.53, -2.26, 0.0, 2.13, 4.16], "volume_change_per_unit_strain": 1.33, "defect": {"change_in_formation_energy_meV": [-56, -22, 0, 8, -6], "mean_distance_from_Fe_to_its_1_nearest_Al_Å": [2.522, 2.506, 2.503, 2.5, 2.495]}}, "uniaxial_stress_along_[1 0 0]": {"strain_%": [-1.0, 0.0, 1.0], "stress_GPa": [-1.43, 0.0, 1.45], "volume_change_per_unit_strain": 0.44, "defect": {"change_in_formation_energy_meV": [-8, 0, 1], "mean_distance_from_Fe_to_its_1_nearest_Al_Å": [2.503, 2.503, 2.501]}}}, "run_times": ["PBEsol relaxation, in the DFT code (96 atoms): 54 s on 32 vCPUs (Intel Xeon).", "PBEsol relaxation and search for lower states of the perfect supercell, in the DFT code (96 atoms): 37 s on 32 vCPUs (AMD EPYC).", "PBEsol relaxation and search for lower states, in the DFT code (96 atoms): 284 s on 32 vCPUs (AMD EPYC).", "PBEsol relaxations and searches for lower states under strain of the perfect supercell, in the DFT code, 3 runs (96 atoms): 70 to 139 s each on 32 vCPUs (AMD EPYC).", "PBEsol relaxations and searches for lower states under strain, in the DFT code, 3 runs (96 atoms): 1,169 to 4,061 s each on 32 vCPUs (Intel Xeon).", "r²SCAN relaxation and search for lower states of the perfect supercell, in the DFT code (96 atoms): 87 s on 32 vCPUs (AMD EPYC).", "r²SCAN relaxation and search for lower states, in the DFT code (96 atoms): 2,576 s on 32 vCPUs (Intel Xeon).", "RPBE relaxation and search for lower states of the perfect supercell, in the DFT code (96 atoms): 33 s on 32 vCPUs (AMD EPYC).", "RPBE relaxation and search for lower states, in the DFT code (96 atoms): 512 s on 32 vCPUs (AMD EPYC)."]}